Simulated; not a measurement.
{"formula": "NaVTe2", "space_group": "C2/m", "property": "relaxed structure and formation energy", "method": {"name": "r²SCAN+rVV10", "program": "dft"}, "notes": ["A learned potential took the relaxation's first steps, and DFT finished it. No distortion of lower symmetry was looked for, except any that an order of spins or orbitals brings, so the crystal may be unstable against one.", "The values with spin–orbit coupling rest on a further run, with no atom moved and the spins started along c. All the others leave it out.", "The hull is built from a list of measured and predicted phases of these elements, in the same method. Most of those were relaxed by a learned potential and then loosely by DFT, which in a few left the potential's cell as it was.", "In our tests the cohesive energies of 22 transition metals missed by 0.4 eV per atom on average, and a compound carries its elements' errors in proportion.", "The states at the Fermi level are averaged over about 0.1 eV.", "The formation energy is relative to bcc Na, bcc V and trigonal Te.", "r²SCAN+rVV10 can give a metal moments that are too large, or that the real one lacks, and can choose the wrong order."], "caution": "Some of these results are doubtful; see the notes after them.", "values": {"formation_energy_eV_per_atom": -0.782, "energy_above_hull_meV_per_atom": 0, "cohesive_energy_eV_per_atom": 3.55, "band_gap_eV": 0.0, "states_at_fermi_level_per_eV_per_atom": 0.25, "unenhanced_sommerfeld_coefficient_mJ_per_K2_per_mol_of_atoms": 0.59, "density_g_per_cm3": 5.28, "volume_Å3_per_atom": 25.86, "magnetic_order": "ferromagnetic", "kind_of_order_is_decided_in_this_method": false, "net_moment_μB_per_formula_unit": 2.08, "formation_energy_with_spin_orbit_eV_per_atom": -0.778, "band_gap_with_spin_orbit_eV": 0.0, "states_at_fermi_level_with_spin_orbit_per_eV_per_atom": 0.23, "dimensions_of_bonding": 3, "is_polar": false, "nearest_neighbours_Å": {"V–Te": 2.78, "Na–Te": 3.17}, "neighbours": {"Na": "6 Te at 3.17 Å [NaTe₆ octahedron, angles 75 to 105°]", "V": "6 Te (4 at 2.78 and 2 at 2.81 Å) [VTe₆ octahedron, angles 86 to 94°]", "Te": "3 V (2 at 2.78 and 1 at 2.81 Å) and 3 Na at 3.17 Å"}, "shortest_distances_of_other_pairs_Å": {"Na–V": 3.71, "Na–Na": 3.85, "V–V": 3.85}, "lowest_mixture_of_other_formulas": [{"formula": "V3Te4", "space_group": "C2/m", "share_of_atoms": 0.438, "formation_energy_eV_per_atom": -0.595, "structure_is_from": "the Materials Project"}, {"formula": "Na2Te", "space_group": "Fm-3m", "share_of_atoms": 0.375, "formation_energy_eV_per_atom": -1.104, "structure_is_from": "the Materials Project"}, {"formula": "VTe2", "space_group": "Pa-3", "share_of_atoms": 0.188, "formation_energy_eV_per_atom": -0.547, "structure_is_by_analogy": true}], "energy_above_that_mixture_meV_per_atom": -5}, "structure": {"cell": {"a": 7.248, "b": 3.846, "c": 7.421, "beta": 90.29}, "sites": [["Na", "2a", 0, 0, 0], ["V", "2c", 0, 0, 0.5], ["Te", "4i", 0.3222, 0, 0.2908]], "relaxed_in": "r²SCAN+rVV10", "before_relaxation": {"source": "a calculated one, made by putting other elements into a structure from the Materials Project or the Crystallography Open Database and relaxing it with the learned potential PET-OMat", "space_group": "P-3m1", "cell": {"a": 4.064, "c": 7.467}, "sites": [["Na", "1a", 0, 0, 0], ["V", "1b", 0, 0, 0.5], ["Te", "2d", "1/3", "2/3", 0.2961]]}}, "notes_on_the_results": {"notes": ["The crystal's relaxation began in space group P-3m1 with 4 atoms in the primitive cell, and didn't keep that symmetry.", "Through its 6 Te, Na shares faces with 2 V, edges with 6 Na, and corners with 12 V. Through its 6 Te, V shares faces with 2 Na, edges with 6 V, and corners with 12 Na.", "Another structure of this formula, one built by analogy with a form of NaVSe₂, in space group R-3m, lies 28 meV per atom above the crystal.", "The relaxed crystal is itself among the listed phases, one built by analogy with a form of NaVS₂.", "The magnetic order is undecided, since the lowest states are too close to rank with confidence.", "The starting structure's symmetry leaves electrons in a partly filled degenerate level, so strains that split it were tried too, and led to this state.", "Its electrons could fill whole bands, but these overlap the next by at least 0.97 eV."], "on_the_method": {"known_error": "On compounds with a large volume per atom in our tests, it missed measured formation enthalpies by 0.06 eV per atom and volumes by 1.7% on average. Its competing phases and elements may have used any of our builds. Put on one zero, their energies agreed within 0.13 meV per atom in nine of ten, but about one magnetic run in fifty ended in another state."}}, "run_times": {"relaxation_and_ground_state": ["r²SCAN+rVV10 single point, 2 runs (4 atoms, spin-polarised): 22 s (144 k-points, light settings) and 33 s (108 k-points) on 4 vCPUs (Intel Xeon).", "r²SCAN+rVV10 relaxation, 6 runs (spin-polarised): from 7 s (4 atoms, 405 k-points, 5 steps) to 74 s (16 atoms, 100 k-points, 7 steps) on 16 vCPUs, summing to 4.0 min.", "r²SCAN+rVV10 single point, 11 runs (light settings): from 8 s (4 atoms, 375 k-points, spin-polarised) to 32 s (4 atoms, 324 k-points, spin-polarised) on 4 vCPUs (Intel Xeon), summing to 2.6 min.", "r²SCAN+rVV10 single point, 14 runs (spin-polarised): from 5 s (8 atoms, 72 k-points, light settings) to 64 s (16 atoms, 900 k-points) on 16 vCPUs, summing to 4.7 min.", "r²SCAN+rVV10 single point with band energies (4 atoms, 2,160 k-points, bands at 556 k-points, spin-polarised): 39 s on 16 vCPUs (Intel Xeon).", "r²SCAN+rVV10 single point with density of states (4 atoms, 1,536 k-points, spin-polarised): 38 s on 16 vCPUs (Intel Xeon).", "r²SCAN+rVV10+SOC single point with density of states (4 atoms, 1,536 k-points): 71 s on 16 vCPUs (Intel Xeon).", "Together these used 3.2 vCPU-hours."]}}